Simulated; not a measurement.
{"formula": "Au7P10I", "space_group": "P-31m", "property": "spin–orbit splittings at the band edges", "method": {"name": "r²SCAN with spin–orbit coupling", "program": "dft", "known_error": "In our tests on 11 semiconductors with no atom heavier than tellurium, r²SCAN's split-off energies were typically 5% under the measured ones (in Carrier and Wei, arXiv:cond-mat/0403409), while its gaps are usually too narrow, and its spin splittings have had only one test against measurement (Sakano et al., arXiv:1205.3005)."}, "notes": ["The bands, and so the gap, were made self-consistent with spin–orbit coupling, with no atom moved.", "The crystal has an inversion, which with time reversal keeps every level twofold, so no band's spins are split.", "The remaining notes are on the crystal's structure and ground state.", "With spin–orbit coupling a gap in r²SCAN is usually too narrow, so it needn't be nearer the real one than the gap without."], "caution": "The crystal's structure or ground state is in some doubt; see the notes after the results.", "structure": {"cell": {"a": 6.236, "c": 11.148}, "sites": [["Au", "2c", "1/3", "2/3", 0], ["Au", "2e", 0, 0, 0.2782], ["Au", "3g", 0.5, 0, 0.5], ["P", "4h", "1/3", "2/3", 0.2079], ["P", "6k", 0.375, 0, 0.301], ["I", "1a", 0, 0, 0]], "relaxed_in": "r²SCAN", "starting_structure": "a measured one from the Crystallography Open Database"}, "values": {"r²SCAN_gap_without_the_coupling_eV": 0.68, "r²SCAN_gap_with_the_coupling_eV": 0.57, "valence_top_at": "M", "conduction_bottom_at": "Γ", "valence_spin_splitting_meV": 0, "valence_spin_splitting_coefficient_α_eV_Å": 0, "conduction_spin_splitting_meV": 0, "conduction_spin_splitting_coefficient_α_eV_Å": 0}, "ground_state": {"method": "r²SCAN", "program": "dft", "energy_above_hull_meV_per_atom": 0, "magnetic_order": "none"}, "notes_on_the_results": {"notes": ["Without the coupling, neither edge is a threefold level that lies clear of the other bands, so no split-off energy is given.", "The remaining notes are on the crystal's structure and ground state.", "In our tests on compounds of Rh, Ir, Pd, Pt or Au with oxygen or a halogen, so narrow a gap in r²SCAN was typically 45 to 65% narrower than HSE06's, which may itself be too wide."]}, "run_times": {"this_property": ["r²SCAN+SOC single point with band energies (18 atoms, 48 k-points, with a search for the band edges): 16 min on 16 vCPUs (AMD EPYC)."]}}